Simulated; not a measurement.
{"what": "Modifying a surface, as before an etch: added S, on bare Si(100), with buckled dimers (p(2×2))", "coverage": "2 S atoms in the cell, which is 1.7 per nm², or 1/4 for each (1×1) cell of the unreconstructed face", "series": "The coverage changes, through 1, 2, 4, 8, 12 and 16 in the cell.", "method": "Plane-wave PAW DFT in our DFT code, with a smooth cutoff centred on 570 eV, a Γ-centred 3×3 mesh, a dipole correction, and Gaussian smearing of 0.02 eV, extrapolated to zero. Slabs and gases were relaxed in r²SCAN+rVV10. RPBE, rev-vdW-DF2 and HSE06 are single points on the r²SCAN+rVV10 structures and lattice, and of those only rev-vdW-DF2 has dispersion. The cell keeps the untreated lattice, so a modified layer can be strained. Energies have no zero-point, thermal or spin–orbit terms, and none is a barrier. Each slab's energy had a search for lower electronic states, spin-polarised ones included (a lighter one in HSE06). Each gas is the lowest of a few shapes, in each functional's own lowest spin, which needn't be the measured ground state.", "starting_surface": "H₁₆Si₅₆, over 118.2 Å². The slab was cut from the bulk crystal, with 7 atomic layers and an H-capped back. The lowest 2 layers and their H are held. The p(2×2) buckling stands in for the real face's closely related c(4×2).", "search": "Basin hopping with short anneals, on the learned potentials PET-MAD-XS and PET-MAD-S (1.6), which have no spin, tried 5,139 structures, with the added atoms on the surface, in its bonds and beneath it. The lowest structures on like materials were also tried here, first on a learned potential. The surface's own atoms could move, but none was added or lost. A structure didn't count if a molecule had come off, if two like added atoms had bonded, if one lay among the held atoms, or if it stood over 6 Å above the starting top. DFT calculated 8 of them and relaxed 4, with PET-MAD-S choosing the optimiser's steps. The lowest in this cell needn't be the real surface's form, nor one that it can reach.", "known_errors": "This kind's check against measurements passed for structures, and missed for energies and levels. In r²SCAN+rVV10, 25 bond lengths of adatoms on metals, Si and Ge were off by a mean 1.3% (0.03 Å), and the commonest site was right in all 30 layers, though for I on Ni(100) the lowest structure was a rebuilt one, and not the measured overlayer. It overbound H, O, Cl and I on metals by a mean 12% of the bond to the free atom (0.41 eV in 14 cases, against a mark of 8%), and by 28% in the four with a halogen. On those 14, rev-vdW-DF2 erred by 12% and RPBE by 5%. They take the lowest calculated coverage, which can be below the measured one. In r²SCAN+rVV10, eight changes of a work function, ionisation energy or electron affinity were off by a mean 38% (0.51 eV, against a mark of 25%), and 11 of 12 measured signs were right. The largest error was 87% (2.6 eV), for O on diamond, where the search found a rebuilt layer that the real surface needn't have. No binding energy was checked on a semiconductor. Against nine measured enthalpies of reactions among main-group gases, the bare electronic energies were off by a mean 2% (0.16 eV) in r²SCAN+rVV10, 8% in RPBE, 5% in rev-vdW-DF2 and 2% in HSE06. Against four of tungsten's fluorides, which also lack spin–orbit coupling, r²SCAN+rVV10 overbound by a mean 7% (0.9 eV). Removal energies haven't been checked against measurements, and aren't etch rates. They can jump by several eV between coverages, with how well the hole heals. Of about 1,600 whose remaining atoms another calculation also reached, a fifth were over 10% lower with the rest in its lowest known form. RPBE's removal energies can be far below the others'. In one test each on Si, TiN and HfO₂, relaxing the slabs in RPBE at its own volume raised them by 1, 5 and 19% (up to 0.65 eV), which closed under a fifth of that difference. A second search, twice as hard and from another seed, ended over 0.05 eV a cell above or below the first in 3 of 78 plain overlayers, and in 33 of 76 rebuilt layers. Those 33 differed by a median 3% of the mean reaction energy (0.04 eV), and four by over 10%. On the same structures and one k-point, VASP differed from our DFT code by a mean 0.7% in both 173 reaction energies (0.01 eV) and 100 removal energies (0.03 eV).", "lowest_structure_in_r²SCAN+rVV10": "The added atoms lie on the surface, and break none of its back bonds.", "reaction_energies_eV (negative is downhill)": [{"reaction": "1/2 S₂(g) → S(surface)", "mean_from_the_starting_surface": {"r²SCAN+rVV10": -2.55, "RPBE": -2.04, "rev-vdW-DF2": -2.34, "HSE06": -2.44}, "methods_on_its_sign": "they agree", "mean_from_1_to_2_in_the_cell": {"r²SCAN+rVV10": -2.54, "RPBE": -2.03, "rev-vdW-DF2": -2.34, "HSE06": -2.44}}, {"reaction": "S(g) → S(surface)", "mean_from_the_starting_surface": {"r²SCAN+rVV10": -4.97, "RPBE": -4.38, "rev-vdW-DF2": -4.8, "HSE06": -4.77}, "methods_on_its_sign": "they agree"}, {"reaction": "H₂S(g) → S(surface) + H₂(g)", "mean_from_the_starting_surface": {"r²SCAN+rVV10": -1.73, "RPBE": -1.27, "rev-vdW-DF2": -1.57, "HSE06": -1.5}, "methods_on_its_sign": "they agree"}], "taking_off_an_atom": {"about": "The energy to take one atom of the surface into the gas, alone or with ligands from within 5 Å. PET-MAD-S ranked up to 12 unlike atoms that have enough within that reach, mostly with only their own and the nearest others, and DFT relaxed what the easiest of those left behind. That had no further search, so each value is an upper bound on its reaction's energy in this cell. A lone atom was taken from a modified site. Bonds and moves are net changes, since a like atom can drop into the hole. Only these products were tried.", "from_this_surface": [{"leaves_as": "Si(g)", "its_unpaired_electrons_in_r²SCAN+rVV10": 2, "energy_eV": {"r²SCAN+rVV10": 5.3, "RPBE": 4.73, "rev-vdW-DF2": 4.94, "HSE06": 5.18}, "methods_on_the_sign": "they agree", "bonds_cut": {"Si–Si": 3, "Si–S": 1}, "net_bonds_gained_by_the_rest": {"Si–S": 2}, "atoms_tried": 2, "largest_move_of_the_rest_Å": 2.15}, {"leaves_as": "SiS(g)", "its_unpaired_electrons_in_r²SCAN+rVV10": 0, "energy_eV": {"r²SCAN+rVV10": 4.72, "RPBE": 3.58, "rev-vdW-DF2": 4.06, "HSE06": 4.59}, "methods_on_the_sign": "they agree", "bonds_cut": {"Si–Si": 3, "Si–S": 1}, "its_ligands": "It had 1 of its 1 ligand already.", "atoms_tried": 6, "largest_move_of_the_rest_Å": 0.58, "with_the_rest_in_its_lowest_known_form": {"about": "Another calculation reached a lower structure of the remaining atoms, by taking Si off the surface with added S (1 in the cell). Getting there from this one may take several hops, which weren't calculated.", "energy_eV": {"r²SCAN+rVV10": 3.5, "RPBE": 2.48, "rev-vdW-DF2": 2.86, "HSE06": 3.25}}}], "from_the_starting_surface": [{"leaves_as": "Si(g)", "its_unpaired_electrons_in_r²SCAN+rVV10": 2, "energy_eV": {"r²SCAN+rVV10": 6.2, "RPBE": 5.56, "rev-vdW-DF2": 5.83, "HSE06": 6.2}, "methods_on_the_sign": "they agree", "bonds_cut": {"Si–Si": 3}, "atoms_tried": 4, "largest_move_of_the_rest_Å": 0.83}]}, "the_modified_layer": {"about": "All in r²SCAN+rVV10, as means over each group. For the surface's own atoms, two numbers are the values before and after the modification. Bonds are judged by distance. A back bond joins two of the starting surface's atoms, other than H and terminal groups, and counts as broken once it's 25% longer or another atom has gone into it. ICOHP (more negative for a stronger covalent bond, and not a bond energy) and the bond order ICOBI come from our DFT code's own, still provisional projection, and compare only between bonds of the same elements. Bader's charges are left out where their basins are in doubt. Löwdin's depend on the projection, and show only trends.", "added_atoms": [{"atoms": "2 S, bonded to 2 Si", "height_over_those_Å": 1.84, "Bader_charge_e": -1.26, "Löwdin_charge_e": -0.22, "S–Si": {"length_Å": 2.168, "ICOHP_eV": -5.81, "ICOBI": 0.93}}], "lowest_and_highest_added_atom_over_the_starting_top_Å": [1.37, 1.37], "mean_distance_to_the_nearest_like_added_atom_Å": {"S": 7.68}, "the_surface's_atoms": [{"atoms": "4 Si, bonded to 1 S of the added atoms", "rise_Å": -0.1, "Bader_charge_e": [-0.01, 0.47], "change_of_Löwdin_charge_e": 0.17, "back_bonds_an_atom": {"before": 3.0, "kept": 3.0}, "kept_back_bonds": {"to": "Si", "length_Å": [2.352, 2.328], "ICOHP_eV": [-5.59, -5.19], "ICOBI": [1.001, 0.874]}}], "broken_back_bonds_in_the_cell": 0}, "levels_eV": {"about": "The edges are the highest filled and lowest empty levels on the mesh, from the vacuum over the top face. The whole slab's are often states of its untreated back, so the upper half's take only levels with a third or more of their weight above about the starting slab's middle, and can jump by 1 eV or more as a level crosses that share. They are a thin slab's, which may be surface states, and aren't the bulk's ionisation energy or electron affinity.", "edges": {"r²SCAN+rVV10": {"before": {"whole_slab": [-5.34, -4.99], "upper_half": [-5.34, -4.99]}, "after": {"whole_slab": [-5.45, -4.85], "upper_half": [-5.45, -4.85]}}, "HSE06": {"before": {"whole_slab": [-5.5, -4.79], "upper_half": [-5.5, -4.79]}, "after": {"whole_slab": [-5.66, -4.69], "upper_half": [-5.66, -4.69]}}}, "rise_of_the_vacuum_level_over_the_held_atoms'_potential": {"r²SCAN+rVV10": 0.11, "RPBE": 0.12, "rev-vdW-DF2": 0.14, "HSE06": 0.14}}, "other_structures": {"others_that_r²SCAN+rVV10_relaxed_to_within_0.01_to_0.2_eV_a_cell": 1, "some_with_other_sites_or_bonds (which needn't be the next lowest)": [{"r²SCAN+rVV10_energy_above_this_one_eV_a_cell": 0.94, "added_atoms": "2 S bonded to 2 Si. Broken bonds of the surface's own: 1."}]}, "structure": {"about": "Relaxed in r²SCAN+rVV10, in Cartesian Å, and without its 48 deepest atoms.", "cell": [[10.872, 0.0, 0.0], [0.0, 10.872, 0.0], [0.0, 0.0, 29.0]], "added": ["S 6.84 6.75 12.59", "S 1.41 1.32 12.59"], "others": ["Si 10.51 8.52 11.29", "Si 5.08 3.08 11.29", "Si 2.25 0.47 10.76", "Si 7.68 5.91 10.76", "Si 6.05 7.54 10.76", "Si 0.61 2.10 10.76", "Si 8.95 10.08 10.56", "Si 3.52 4.63 10.56", "Si 1.20 9.49 9.78", "Si 9.53 6.96 9.78", "Si 4.10 1.52 9.77", "Si 6.63 4.06 9.77", "Si 6.87 9.46 9.73", "Si 9.56 1.28 9.73", "Si 4.13 6.71 9.73", "Si 1.44 4.02 9.73", "Si 0.01 5.47 8.49", "Si 2.68 8.15 8.49", "Si 5.44 0.03 8.49", "Si 8.12 2.71 8.49", "Si 8.20 8.14 8.24", "Si 0.01 10.83 8.24", "Si 2.77 2.70 8.23", "Si 5.45 5.39 8.23"]}, "run_times": ["r²SCAN+rVV10 relaxation of the starting surface in our DFT code, with other functionals' single points (72 atoms): 426 s on 16 vCPUs (AMD EPYC).", "r²SCAN+rVV10 relaxations of a gas in our DFT code, with other functionals' single points, 6 runs (1 to 3 atoms): 29 to 671 s each on 8 vCPUs (AMD EPYC).", "relaxations with the treatment undone, on the learned potential PET-MAD-S (1.6): 48 s on 16 vCPUs (Intel Xeon).", "r²SCAN+rVV10 relaxations of the surfaces that products leave behind, in our DFT code, with other functionals' single points, 2 runs (71 to 72 atoms): 1,084 to 6,107 s each on 16 vCPUs (AMD EPYC, Intel Xeon).", "HSE06 single points in our DFT code, from r²SCAN+rVV10's states (71 atoms): 52 s on one H200.", "basin hopping on the learned potentials PET-MAD-XS and PET-MAD-S (1.6), 2 runs (74 atoms): 559 to 655 s each on 16 vCPUs (AMD EPYC, Intel Xeon).", "r²SCAN+rVV10 relaxations of a coverage's candidates in our DFT code, with other functionals' single points (74 atoms): 1,032 s on 16 vCPUs (AMD EPYC).", "relaxations with a learned potential, and not DFT (74 atoms): 1 s on one shared H100.", "HSE06 single points in our DFT code, from r²SCAN+rVV10's states (72 atoms): 65 s on one H100."]}